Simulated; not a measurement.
{"formula": "TaNb3Mo4", "space_group": "Pmmm", "property": "electric field gradients and quadrupole couplings", "method": {"name": "r²SCAN", "program": "dft", "known_error": "In our tests on 74 crystals, 83 quadrupole couplings of various elements lay typically 10% from the measured ones, and within 25% four times in five, though small ones can be far off."}, "notes": ["The gradients are for atoms at rest. Vzz is the tensor's principal value of largest size. A coupling is the size of eQVzz/h, for the isotope's tabulated quadrupole moment Q (Stone, IAEA, INDC(NDS)-0833, 2021). A site's number counts its element's sites in the structure's order.", "Spin–orbit coupling is left out, which can move the gradients at and beside Ta. In our tests it moved some heavy elements' by next to nothing, and Bi's in Bi₂Se₃ by over half."], "caution": "Some of these results are doubtful; see the notes after them.", "structure": {"cell": {"a": 3.217, "b": 4.549, "c": 9.1}, "sites": [["Ta", "1a", 0, 0, 0], ["Nb", "1c", 0, 0, 0.5], ["Nb", "2r", 0, 0.5, 0.2491], ["Mo", "1f", 0.5, 0.5, 0], ["Mo", "1h", 0.5, 0.5, 0.5], ["Mo", "2s", 0.5, 0, 0.2503]], "relaxed_in": "r²SCAN", "starting_structure": "a calculated one from the Alexandria database"}, "values": {"sites": {"Ta": {"Vzz_1e21_V_per_m2": -1.74, "asymmetry": 0.23, "isotope": "181Ta", "quadrupole_coupling_size_MHz": 133, "highest_NQR_line_MHz": 28.4}, "Nb1": {"Vzz_1e21_V_per_m2": 0.32, "asymmetry": 0.3, "Vzz_axis": "along a", "isotope": "93Nb", "quadrupole_coupling_size_MHz": 2.45, "highest_NQR_line_MHz": 0.405}, "Nb2": {"Vzz_1e21_V_per_m2": 0.31, "asymmetry": 0.09, "Vzz_axis": "along a", "isotope": "93Nb", "quadrupole_coupling_size_MHz": 2.37, "highest_NQR_line_MHz": 0.395}, "Mo1": {"Vzz_1e21_V_per_m2": 1.68, "asymmetry": 0.67, "isotope": "95Mo", "quadrupole_coupling_size_MHz": 0.895, "highest_NQR_line_MHz": 0.25}, "Mo2": {"Vzz_1e21_V_per_m2": null}, "Mo3": {"Vzz_1e21_V_per_m2": null}}}, "ground_state": {"method": "r²SCAN", "program": "dft", "energy_above_hull_meV_per_atom": 2, "magnetic_order": "none"}, "notes_on_the_results": {"notes": ["In 10²¹ V/m², Vzz comes out as −0.25 (asymmetry 0.51) at Mo2 and +0.65 (asymmetry 0.94) at Mo3. That isn't given as a value, since it changes much with the k-points.", "At Nb1, a coarser mesh of k-points changes the gradient by 18%.", "At Nb2, a coarser mesh of k-points changes the gradient by 9%.", "By Löwdin's projections, Nb1's d orbitals hold 4.28 electrons, and dxy + dx²−y² − (dxz + dyz)/2 − dz² is 0.00, with z along the axis of Vzz; Nb2's d orbitals hold 4.27 electrons, and dxy + dx²−y² − (dxz + dyz)/2 − dz² is 0.00, with z along the axis of Vzz. These counts move charge from anions to cations, so they compare only between sites with like neighbours, and to about 0.03 electron. A positive imbalance makes Vzz more positive, but uneven p orbitals, which aren't counted, often outweigh it.", "At Ta and Mo1, a coarser mesh of k-points may change the gradient by up to a quarter, or by 0.04 × 10²¹ V/m² where it is small.", "Where the asymmetry is near 1, Vzz's sign and axis say little."]}, "run_times": {"this_property": ["r²SCAN single point with electric field gradients, 2 runs (8 atoms): 11 s (1,400 k-points) and 20 s (2,808 k-points) on 16 vCPUs (AMD EPYC).", "r²SCAN single point (8 atoms, 640 k-points): 27 s on 4 vCPUs (AMD EPYC).", "Together these used 10 vCPU-minutes."]}}